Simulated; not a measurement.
{"formula": "CeIr2", "space_group": "Fd-3m", "property": "relaxed structure and ground state", "method": {"name": "r²SCAN", "program": "VASP 6.6.1", "in_general": "The crystal is relaxed with density functional theory in VASP, a plane-wave PAW code, using r²SCAN, a meta-GGA functional, with spin. DFT starts from a learned potential's guess (PET-MAD or PET-OMat) where that lies near the starting structure, and from the starting structure too where the guess goes far. A few collinear magnetic orders are tried wherever a moment survives, and the relaxation keeps the starting symmetry unless such an order lowers it. All this is at 0 K, for perfectly ordered crystals, without zero-point energy, spin–orbit coupling, a Hubbard U or long-range dispersion forces. VASP gives the energies, forces and stresses, and our own optimiser moves the atoms and the cell, with the stress corrected for the finite cutoff."}, "notes": ["r²SCAN leaves the 4f electron of trivalent Ce at the Fermi level, which can make an insulator a metal. A partly filled 4f shell has several states in r²SCAN, and a calculation can end in one that is up to 0.1 eV per atom above the lowest."], "caution": "Some of these results are doubtful; see the notes after them.", "values": {"volume_Å3_per_atom": 18.16, "density_g_per_cm3": 15.98, "formation_energy_eV_per_atom": -0.829, "cohesive_energy_eV_per_atom": 6.89, "band_gap_eV": 0.0, "magnetic_order": "ferromagnetic", "net_spin_moment_μB_per_formula_unit": 0.41, "largest_atomic_spin_moment_μB": 0.38}, "structure": {"origin_choice": 2, "cell": {"a": 7.583}, "sites": [["Ce", "8a", 0.125, 0.125, 0.125], ["Ir", "16d", 0.5, 0.5, 0.5]], "relaxed_in": "r²SCAN", "starting_structure": "a calculated one from the Materials Project", "before_relaxation": {"space_group": "Fd-3m", "origin_choice": 2, "cell": {"a": 7.595}, "sites": [["Ce", "8a", 0.125, 0.125, 0.125], ["Ir", "16d", 0.5, 0.5, 0.5]]}}, "notes_on_the_results": {"notes": ["Relaxed CeIr₂: space group Fd-3m, 6 atoms in the primitive cell, 18.16 Å³ per atom, 15.98 g/cm³", "Neighbours: Ce has 12 Ir at 3.14 Å and 4 Ce at 3.28 Å. Ir has 6 Ir at 2.68 Å and 6 Ce at 3.14 Å [icosahedron].", "Formation energy: −0.829 eV per atom, from fcc Ce (space group Fm-3m) and fcc Ir (space group Fm-3m).", "Cohesive energy: 6.89 eV per atom, from free atoms. The elements' own are Ce 4.00, Ir 7.09. These all leave out spin–orbit coupling, which usually lowers a free atom's energy more than a bound one's, and so would probably lower the crystal's cohesive energy.", "Magnetism: ferromagnetic, with a net moment of 0.41 μB per formula unit (μ₀M = 0.088 T). The moments within atomic spheres, whose radii are about 0.4 of each atom's shortest bond and so grow with it, are Ce 0.38, Ir −0.03 μB. DFT often gives a metal weak moments that the real one lacks, so these may not be real.", "This is the lowest state found from seven collinear starts. On the structure relaxed from parallel spins, rougher runs with fewer k-points give the states these energies in meV per Ce, by the share of Ce–Ce pairs that are opposed: no moments, −1.2; parallel, 0; half at 3.28 Å (0.6 μB on Ce), +19.6; 1/4 at 3.28 Å, +22. With the full k-points, and relaxed only where that promised a gain, the best other state lies 4.9 meV per Ce higher.", "Band gap (r²SCAN): none, so it is a metal. The density of states at the Fermi level, averaged over about 0.1 eV, is 1.54 per eV per atom. Its spin polarisation is 2%, in favour of the minority spin."]}, "run_times": {"this_calculation": ["VASP, r²SCAN single point, 18 runs: from 2.9 min (6 atoms, 6×6×6 k-mesh, light settings) to 94 min (12 atoms, 108 k-points, spin-polarised, light settings) on 4 vCPUs (AMD EPYC), summing to 9.7 h.", "VASP, r²SCAN single point (24 atoms, 108 k-points, spin-polarised, light settings): 5.3 h on 16 vCPUs (AMD EPYC).", "The learned potential PET-OMat, finite-difference Hessian to precondition DFT's relaxation, 2 runs (6 atoms): 8 to 15 s each on 4 vCPUs (Intel Xeon).", "VASP, r²SCAN relaxation, 2 runs (6 atoms, 6×6×6 k-mesh): 2.5 min (1 step) and 7.2 min (2 steps) on 4 vCPUs (AMD EPYC).", "VASP, r²SCAN single point with band energies, 2 runs (6 atoms, 432 k-points, bands at 45 k-points, spin-polarised): 6.7 to 9.0 min each on 16 vCPUs (AMD EPYC).", "Together these used 128 vCPU-hours."]}}